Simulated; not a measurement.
{"property": "binding of a point defect to a dislocation", "host": "Si", "host_structure": "diamond-cubic", "dislocation": "90° Shockley partial", "burgers_vector": "1/6⟨112⟩, 2.22 Å long", "line": "⟨110⟩", "glide_plane": "{111}", "form": "glide set, with the double-period reconstruction", "defect": "interstitial Ru", "series": ["Interstitials at the 90° Shockley partial (double period) in Si, by defect", "Interstitial Ru at the dislocations of Si, by dislocation", "Interstitial Ru at the 90° Shockley partial (double period) in diamond-cubic elements, by host"], "definition": "The defect's energy in the perfect crystal less that at its best place found at the core, each over the same cell without it, so that a positive value means attraction. The defect is defined by the atoms added and removed, and may take any shape. The main value has the Fermi level at the middle of each method's own gap, and on each side the charge that HSE06 makes stable there, among those found. The cores' own bands keep their filling.", "cell": "A periodic cell of 576 atoms, 15.4 Å long along the line, has two straight dislocations of opposite sign, joined by a ribbon of intrinsic stacking fault. Each lies 19 Å from the nearest other, and the cell was strained to cancel its mean stress, except along the line. One dislocation takes the defect.", "method": "Plane-wave PAW DFT in our DFT code, at 0 K, with no vibrations or spin–orbit coupling. Every run has a cutoff of 330 eV (the middle of its fade, and below the program's default for many elements) and Gaussian smearing of 0.01 eV. r²SCAN relaxed the structures, at its own lattice. The values in HSE06 and a dielectric-dependent r²SCAN hybrid (8.5% exact exchange, which is 1/ε∞ in r²SCAN) are single points on those. Each supercell's energy follows our DFT code's search for lower electronic states, magnetic ones included. The reference is a perfect supercell of 576 atoms with the same length along the line. Forces are under 0.02 eV/Å, at the k-point (¼, ¼, ¼). Charged cells have Kumagai and Oba's correction, with r²SCAN's static permittivity (a mean of 11.7), and the two cells are aligned by the potential at the atoms farthest from the cores. A charge counts only where our own test finds its carriers bound to the defect, and not spread through the cell or along a core. A carrier that only a hybrid's own relaxation would trap is missed.", "search": "At the core the learned potential PET-MAD made 96 relaxations, from unlike hollows and other places and from random leaps. At each charge of the main search another learned potential relaxed 76 starts. In 280 more in all, the interstitial had changed places with a near atom. DFT relaxed 25 structures: the lowest of those, and at other charges its own lowest. The perfect crystal was searched likewise, with 5 in DFT.", "known_errors": "This kind of calculation missed its small check against measurements. In Si, r²SCAN binds neutral O 44% and neutral B 90% more strongly than measured, and neutral Au 53% more weakly, though measurements average over sites. A weaker check of sites, mostly against images of nitride alloys, passed with 9 of 10: in eight cases in GaN, AlN and diamond (four from one experiment) r²SCAN puts the solute on the observed side of the core, as its size alone would, and in GaN it picks the dislocation that gathers more Al, but not the one that gathers more Mg. Binding energies in other hosts, and the charge levels, are unchecked. In 15 repeats, a cell with 1.8 times the atoms changed r²SCAN's binding by 0.025 eV (3%) on average, and by up to 0.08 eV (20%) for a charged dopant in GaAs. In 5, a longer line changed it by 0.016 eV (1%) on average. In 29 random cases, two searches from different seeds, one twice as wide and neither with exchanges of atoms, gave main values within 0.05 eV in 25. For a vacancy and an interstitial in SiC they differed by 0.6 and 0.7 eV (19 and 66%). In 6 cases the energy at some charge differed by over 0.1 eV, so the other charges and the levels are less sure. On 67 bindings in 14 semiconductors, r²SCAN in VASP differed by 0.024 eV (2%) on average, and at most by 0.18 eV (43%), for Cu in InP. That leaves out five in which VASP ended in another spin state, and those in which it gave no value. In 58 tests of r²SCAN, PBEsol and RPBE on small cells, these settings gave forces within 0.5% of those at 600 eV with the default cores.", "charge": {"at_the_core": 0, "in_the_perfect_crystal": 0}, "binding_energy_eV": {"r²SCAN": 0.52, "HSE06": 0.55, "dielectric-dependent r²SCAN hybrid": 0.52}, "agreement": "All find attraction. They span 0.03 eV, or 6% of their mean size.", "by_charge": {"+2": {"r²SCAN at the core": "7 Si at 2.25–2.71 Å, 0.0 μB, but not stable while the clean core is neutral, so the core itself may hold these carriers", "r²SCAN in the perfect crystal": "not calculated"}, "+1": {"r²SCAN at the core": "7 Si at 2.22–2.64 Å, 1.0 μB", "r²SCAN in the perfect crystal": "10 Si at 2.45–2.74 Å, 1.0 μB", "binding_eV": {"r²SCAN": 0.59, "HSE06": 0.68}}, "0": {"r²SCAN at the core": "6 Si at 2.26–2.53 Å, 0.0 μB", "r²SCAN in the perfect crystal": "10 Si at 2.44–2.72 Å, 2.0 μB", "binding_eV": {"r²SCAN": 0.52, "HSE06": 0.55}}, "−1": {"r²SCAN at the core": "6 Si at 2.28–2.50 Å, 1.0 μB", "r²SCAN in the perfect crystal": "10 Si at 2.45–2.71 Å, 1.0 μB", "binding_eV": {"r²SCAN": 0.75, "HSE06": 0.85}}, "−2": {"r²SCAN at the core": "7 Si at 2.24–2.57 Å, 0.0 μB, but not stable while the clean core is neutral, so the core itself may hold these carriers", "r²SCAN in the perfect crystal": "10 Si at 2.45–2.69 Å, 0.0 μB, and metastable, as freeing carriers to a band gains 0.21 eV"}}, "charge_levels": {"about": "Transitions between the charges that count, in eV above the perfect crystal's valence edge, so with no shallow, hydrogen-like ones. HSE06 has only the charges that r²SCAN makes stable in or near its gap, at the core or in the crystal. The core's are given only within the window in which the clean core stays neutral, as judged by the clean array's bands and by opening a bond to trap two carriers.", "r²SCAN": {"crystal's_gap": 0.77, "in_the_perfect_crystal": {"0/−1": 0.77}, "window": [0.07, 0.59], "at_the_core": {"0/−1": 0.54}, "binding_eV_with_the_Fermi_level_at_the_window's_ends": [0.52, 0.57]}, "HSE06": {"crystal's_gap": 1.15, "in_the_perfect_crystal": {"+1/0": 0.12, "0/−1": 1.14}, "window": [0.09, 0.97], "at_the_core": {"+1/0": 0.25, "0/−1": 0.84}, "binding_eV_with_the_Fermi_level_at_the_window's_ends": [0.68, 0.68]}}, "by_place": {"about": "r²SCAN's binding at each unlike place that it relaxed, with the charge 0 there and in the perfect crystal.", "columns": ["x from the core's middle (Å)", "y", "the clean site's volume (% over the crystal's)", "nearest atoms", "binding (eV)"], "rows": [[3.0, 1.6, 3.2, "6 Si at 2.26–2.53 Å, with 0 μB, for 2 in the crystal", 0.52], [1.0, -1.5, -0.8, "7 Si at 2.19–2.58 Å, with 0 μB, for 2 in the crystal", 0.52], [1.0, 2.2, 4.1, "8 Si at 2.28–2.69 Å, with 0 μB, for 2 in the crystal", 0.43], [-1.3, 1.1, 2.6, "6 Si at 2.23–2.60 Å, with 0 μB, for 2 in the crystal", 0.1], [-1.0, -0.2, 0.8, "7 Si at 2.27–2.76 Å, with 0 μB, for 2 in the crystal", 0.05], [-0.8, -0.2, 0.8, "5 Si at 2.19–2.65 Å, with 0 μB, for 2 in the crystal", -0.01]]}, "structures_in_r²SCAN": {"about": "Of the main states. Atoms are given in Å from the guest, with z along the line, and at the core y normal to {111}. The crystal's nearest neighbours are 2.36 Å apart. An interstitial's clean site is the six nearest atoms of the clean cell. A Löwdin charge depends on its basis, and suits only a comparison of the two places.", "clean_core": {"period_ang": 7.7, "in_7.70_ang_of_line": {"rings_of_3_4_5_or_7_atoms": {"5": 4, "7": 8}, "atoms_without_their_four_usual_neighbours": {}}, "shortest_and_longest_bonds_ang": {"Si–Si": [2.31, 2.46]}, "least_and_greatest_bond_angle_deg": [94, 134]}, "at_the_core": {"ang_from_the_core's_middle": 3.4, "side": "away from the extra half-plane (stretched)", "clean_site's_Voronoi_volume_percent_over_the_crystal's": 3.2, "electron's_potential_energy_at_the_clean_site_over_the_far_atoms'_eV": -0.13, "nearest_atoms": "6 Si at 2.26–2.53 Å", "host_atoms_that_moved_over_0.3_bonds": 0, "Lowdin_charge_e": 0.04, "moment_added_to_the_cell_muB": 0.0, "atoms": ["Ru 0.00 0.00 0.00", "Si -0.93 2.05 0.20", "Si -0.30 -2.22 -0.38", "Si 0.69 1.21 -1.91", "Si 0.98 -1.07 1.88", "Si 0.64 1.26 2.03", "Si 1.13 -1.10 -1.97", "Si -3.16 1.15 0.18", "Si -2.45 -2.17 -1.34", "Si -3.63 -1.18 0.42", "Si 2.86 2.07 -1.89", "Si 2.83 2.08 1.99", "Si 3.96 1.28 0.06", "Si 3.21 -1.90 1.95"]}, "in_the_perfect_crystal": {"nearest_atoms": "10 Si at 2.44–2.72 Å", "host_atoms_that_moved_over_0.3_bonds": 0, "Lowdin_charge_e": 0.22, "moment_added_to_the_cell_muB": 2.0, "guest's_Hirshfeld_moment_muB": 0.96, "relaxation_volume_from_the_cell's_pressure_ang3": 2.2, "atoms": ["Ru 0.00 0.00 0.00", "Si 1.15 -0.81 -1.99", "Si -2.30 -0.81 0.00", "Si 0.00 2.44 0.00", "Si 1.15 -0.81 2.00", "Si -1.11 -1.57 -1.92", "Si 1.11 1.57 -1.92", "Si 2.22 -1.57 0.00", "Si -2.22 1.57 0.00", "Si -1.11 -1.57 1.93", "Si 1.11 1.57 1.93"]}}, "run_times": ["r²SCAN relaxation of the host alone in the dipole's cell, with a search for lower electronic states, in our DFT code (576 atoms): 339 s on 32 vCPUs (AMD EPYC).", "a search of a defect's sites and shapes, with the learned potential PET-MAD, 2 runs (576 atoms): 326 to 712 s each on 16 vCPUs (AMD EPYC).", "r²SCAN relaxation of the defect in the dipole's cell, with a search for lower electronic states, in our DFT code, 25 runs (577 atoms): 46 to 141 s each on one H100.", "relaxations with a learned potential, and not DFT, 19 runs (577 atoms): 5 to 23 s each on one shared H100.", "r²SCAN relaxation of the host after the guest has left, in the dipole's cell, with a search for lower electronic states, in our DFT code, 2 runs (576 atoms): 28 to 29 s each on one H100.", "HSE06 single point of the defect in the dipole's cell, with a search for lower electronic states, in our DFT code, 5 runs (577 atoms): 59 to 77 s each on one H100.", "HSE06 single point of the host alone in the dipole's cell, with a search for lower electronic states, in our DFT code (576 atoms): 44 s on one H200.", "r²SCAN relaxation of carriers that the clean core traps, in the dipole's cell, with a search for lower electronic states, in our DFT code, 2 runs (576 atoms): 328 to 339 s each on 32 vCPUs (AMD EPYC).", "dielectric-dependent r²SCAN hybrid single point of the defect in the dipole's cell, with a search for lower electronic states, in our DFT code (577 atoms): 99 s on one H100.", "dielectric-dependent r²SCAN hybrid single point of the host alone in the dipole's cell, with a search for lower electronic states, in our DFT code (576 atoms): 54 s on one H200.", "r²SCAN relaxation of the host alone in the perfect supercell, with a search for lower electronic states, in our DFT code (576 atoms): 321 s on 32 vCPUs (AMD EPYC).", "r²SCAN relaxation of the defect in the perfect supercell, with a search for lower electronic states, in our DFT code, 5 runs (577 atoms): 922 to 3,209 s each on 32 vCPUs (AMD EPYC).", "HSE06 single point of the defect in the perfect supercell, with a search for lower electronic states, in our DFT code, 3 runs (577 atoms): 126 to 230 s each on one H200.", "HSE06 single point of the host alone in the perfect supercell, with a search for lower electronic states, in our DFT code (576 atoms): 47 s on one H100.", "HSE06 single point of the defect in the perfect supercell, with a search for lower electronic states, in our DFT code (577 atoms): 71 s on one H100.", "dielectric-dependent r²SCAN hybrid single point of the defect in the perfect supercell, with a search for lower electronic states, in our DFT code (577 atoms): 72 s on one H200.", "dielectric-dependent r²SCAN hybrid single point of the host alone in the perfect supercell, with a search for lower electronic states, in our DFT code (576 atoms): 56 s on one H200."]}